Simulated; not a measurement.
{"formula": "Nb2NiTe2Se4", "space_group": "C2/m", "property": "one free layer's structure and bands, and the energy to peel it off the crystal", "method": {"name": "r²SCAN+rVV10", "program": "dft", "known_error": "In our tests its exfoliation energies lay within the wide scatter of measurements for three crystals and 35% under the one measurement for a fourth, and of gapless layers only graphene has been compared, whose work function it put 0.3 eV too low."}, "notes": ["The layer's values leave out spin–orbit coupling.", "The shortest contact between the crystal's layers is Te–Se.", "The layer was relaxed with about 14 Å of vacuum between its images, keeping its symmetry, and wasn't tested for distortions or unstable vibrations. Its cell is converged to about 0.3% by its stress, with any steps made between relaxations in fixed cells.", "The space group and the ground state are the bulk crystal's, as are the sizes of the errors in the later notes, though their warnings about the method hold for the layer too."], "caution": "Some of these results are doubtful; see the notes after them.", "structure": {"free_layer": {"layer_group_in_its_standard_setting": "c2/m11", "cell": {"a": 3.459, "b": 9.479, "gamma": 100.51}, "columns": ["element", "x", "y", "height_Å"], "atoms": [["Ni", 0.0, 0.0, 0.0], ["Nb", 0.3523, 0.7046, -0.495], ["Nb", 0.6477, 0.2954, 0.495], ["Te", 0.9315, 0.8629, -2.15], ["Te", 0.0685, 0.1371, 2.15], ["Se", 0.7571, 0.5142, -1.36], ["Se", 0.1031, 0.2061, -1.283], ["Se", 0.897, 0.7939, 1.283], ["Se", 0.2429, 0.4858, 1.36]], "relaxed_in": "r²SCAN+rVV10"}, "bulk_crystal": {"cell": {"a": 13.379, "b": 3.467, "c": 11.515, "beta": 125.9}, "sites": [["Ni", "2a", 0, 0, 0], ["Nb", "4i", 0.3128, 0, 0.7028], ["Te", "4i", 0.2307, 0, 0.1393], ["Se", "4i", 0.0095, 0, 0.2064], ["Se", "4i", 0.3471, 0, 0.488]], "relaxed_in": "r²SCAN+rVV10", "starting_structure": "a calculated one from the Open Quantum Materials Database"}}, "values": {"exfoliation_energy_meV_per_Å2": 20.9, "exfoliation_energy_meV_per_atom": 75, "layer_band_gap_eV": 0.0, "layer_states_at_fermi_level_per_eV_per_atom": 0.28, "layer_band_overlap_eV": 0.54, "layer_work_function_eV": 5.03, "layer_magnetic_order": "none", "layer_thickness_between_outermost_nuclei_Å": 4.3, "layer_strain_when_freed_percent": {"least": -0.2, "greatest": -0.1}, "layer_spacing_in_the_crystal_Å": 6.69, "shortest_contact_between_layers_Å": 3.76}, "ground_state": {"method": "r²SCAN+rVV10", "program": "dft", "energy_above_hull_meV_per_atom": 121, "magnetic_order": "none"}, "notes_on_the_results": {"notes": ["The layer's bands overlap only slightly, and the method makes gaps too narrow, so the real layer may have one."]}, "run_times": {"this_property": ["r²SCAN+rVV10 single point, 12 runs (9 atoms): from 15 s (96 k-points, cell with vacuum) to 73 s (960 k-points) on 16 vCPUs, summing to 6.4 min.", "r²SCAN+rVV10 relaxation in a fixed cell, 5 runs (9 atoms, 96 k-points, cell with vacuum): from 11 s (5 steps) to 36 s (6 steps) on 16 vCPUs, summing to 98 s.", "r²SCAN+rVV10 single point with band energies, 2 runs (9 atoms, 96 k-points, cell with vacuum): 12 s (bands at 28 k-points) and 27 s (bands at 114 k-points) on 16 vCPUs.", "Together these used 2.3 vCPU-hours."]}}